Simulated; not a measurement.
{"material": "Re(0001) on Ta₃N₅(011) (pseudobrookite structure)", "family": "metal films on covalent crystals", "design": {"metal": "Re(0001)", "substrate": "Ta3N5(011)"}, "interface": "Re(0001) on Ta₃N₅(011) (pseudobrookite structure)", "metal_structure": "hcp", "model": "A clean film on a clean face, at 0 K. It is strained to a common cell with at least six of its atoms to a layer, and never to a smaller one or a multiple of that, even where the two lattices match, so it usually meets the face at many different sites. The work of adhesion is the work to part them, or twice the metal's surface energy if that is less. The contact angle follows from it by the Young–Dupré equation.", "method": "r²SCAN+rVV10 with PAW at 450 eV, in the DFT code. The learned potential PET-MAD searched for the face's reconstruction and the film's placing, and DFT relaxed the lowest that it found, with the ceramic's lower half held and the film's outer layers rigid. There is no dipole correction. Each material's crystal and surface energy, and an insulator's band edges, were calculated once beforehand, and aren't among this design's timed runs.", "check_against_measurements": {"summary": "This method failed its check. The work of adhesion was compared with published wetting, mostly read at second hand. Nearly all is of liquid drops, whose works were divided by 0.78, the median ratio of the liquids' measured tensions to the calculated surface energies. On 27 pairs, changes were 0.65 J/m² off, where 0.45 was allowed and predicting none gives 0.61, and the values were 0.7 J/m² too high on average, perhaps because the measured faces were oxidised. Changes of metal on one crystal were 0.44 off, against 0.70, and changes of crystal 0.92, against 0.36. The angle was not scored, and the height and the barrier are unchecked. Only six of the listed crystals were compared, and no film of Sb, Bi or a compound.", "properties": {}}, "warnings": ["A barrier below about 1 eV may be no barrier at all, since r²SCAN's Fermi level stops near its own conduction edge, which lies up to 0.8 eV below HSE06's."], "work_of_adhesion_J_per_m2": 2.31, "work_to_part_J_per_m2": 2.31, "work_to_part_before_sides_relax_J_per_m2": 4.55, "work_to_part_by_PET_MAD_J_per_m2": 2.1, "given_back_as_sides_relax_J_per_m2": {"film": 1.04, "ceramic": 1.2}, "contact_angle_degrees": 106, "metal_surface_energy_J_per_m2": 3.21, "ceramic_surface_energy_mean_of_both_faces_J_per_m2": 1.81, "first_layer_above_highest_ceramic_atom_angstrom": 0.95, "first_layer_to_nearest_ceramic_atom": {"Re–N": {"least_angstrom": 2.02, "mean_angstrom": 2.32, "film_atoms": 17, "film_atoms_near_the_least": 13, "near_means_within_angstrom": 0.35}, "Re–Ta": {"least_angstrom": 2.48, "mean_angstrom": 3.0, "film_atoms": 17, "film_atoms_near_the_least": 5, "near_means_within_angstrom": 0.35}}, "in_the_top_angstrom_of_a_cell_of_the_bare_face": "2 N and 1 Ta", "area_angstrom2": 112.2, "film_principal_strains": [0.0654, -0.0556], "angle_as_laid_between_film_shortest_in_plane_bond_and_face_shortest_repeat_degrees": 17.3, "k_mesh": [3, 2, 1], "electron_barrier_with_HSE06_edges_eV": 0.4, "ceramic_HSE06_gap_on_its_mesh_eV": 2.29, "barrier_range_over_the_middle_atoms_eV": 0.86, "barrier_definition": "The bulk's HSE06 conduction edge, lined up on the electrostatic potential at the slab's middle atoms, less the slab's r²SCAN+rVV10 Fermi level. The range is the span of those atoms' line-ups. That span is between single sites of a thin, relaxed slab, and isn't the mean's error. In 173 test designs the innermost atoms alone moved the mean by at most about 0.25 eV.", "bulk_HSE06_and_r2SCAN_edges_seconds_on_16_CPUs": 50, "crystals": ["Ta₃N₅ is indexed in Cmcm, with a = 3.869 Å, b = 10.242 Å, c = 10.269 Å, as DFT relaxed it. It started from the Crystallography Open Database's entry 1005006, which PET-MAD relaxed first."], "structure_relaxed_by_PET_MAD": {"cell_angstrom": [[7.737, 0.0, 0.0], [0.0, 14.504, 0.0], [0.0, 0.0, 30.148]], "elements": ["N", "N", "Ta", "Ta", "N", "N", "N", "N", "Ta", "Ta", "N", "N", "Ta", "Ta", "N", "N", "N", "N", "Ta", "Ta", "N", "N", "Ta", "Ta", "N", "N", "N", "N", "Ta", "Ta", "N", "N", "N", "N", "Ta", "Ta", "N", "N", "N", "N", "Ta", "Ta", "N", "N", "Ta", "Ta", "N", "N", "N", "N", "Ta", "Ta", "N", "N", "Ta", "Ta", "N", "N", "N", "N", "Ta", "Ta", "N", "N", "N", "N", "Ta", "Ta", "N", "N", "N", "N", "Ta", "Ta", "N", "N", "Ta", "Ta", "N", "N", "N", "N", "Ta", "Ta", "N", "N", "Ta", "Ta", "N", "N", "N", "N", "Ta", "Ta", "N", "N", "Re", "Re", "Re", "Re", "Re", "Re", "Re", "Re", "Re", "Re", "Re", "Re", "Re", "Re", "Re", "Re", "Re", "Re", "Re", "Re", "Re", "Re", "Re", "Re", "Re", "Re", "Re", "Re", "Re", "Re", "Re", "Re", "Re", "Re", "Re", "Re", "Re", "Re", "Re", "Re", "Re", "Re", "Re", "Re", "Re", "Re", "Re", "Re", "Re", "Re", "Re", "Re", "Re", "Re", "Re", "Re", "Re", "Re", "Re", "Re", "Re", "Re", "Re", "Re", "Re", "Re", "Re", "Re"], "positions_angstrom": [[3.867, 0.486, 5.5], [7.736, 0.486, 5.5], [1.933, 0.305, 6.056], [5.802, 0.305, 6.056], [7.736, 6.814, 6.424], [3.868, 6.814, 6.424], [1.934, 9.302, 6.699], [5.802, 9.302, 6.699], [7.737, 8.591, 7.091], [3.868, 8.591, 7.091], [1.933, 13.097, 6.981], [5.802, 13.097, 6.981], [1.934, 11.202, 7.47], [5.802, 11.202, 7.47], [7.736, 3.656, 7.608], [3.868, 3.656, 7.608], [7.737, 10.793, 7.864], [3.868, 10.793, 7.864], [1.933, 3.276, 8.118], [5.802, 3.276, 8.118], [1.933, 1.162, 7.839], [5.802, 1.162, 7.839], [7.736, 5.824, 8.02], [3.868, 5.824, 8.02], [1.934, 5.338, 8.497], [5.802, 5.338, 8.497], [7.737, 7.782, 8.84], [3.868, 7.782, 8.84], [1.934, 14.047, 8.973], [5.802, 14.047, 8.973], [1.934, 11.832, 9.39], [5.802, 11.832, 9.39], [7.737, 13.71, 9.492], [3.868, 13.71, 9.492], [7.737, 11.438, 9.862], [3.868, 11.438, 9.862], [1.933, 3.105, 10.029], [5.802, 3.105, 10.029], [7.737, 5.566, 10.435], [3.868, 5.566, 10.435], [1.934, 5.056, 10.703], [5.803, 5.056, 10.703], [0.0, 9.701, 10.712], [3.869, 9.701, 10.712], [0.0, 7.664, 10.85], [3.869, 7.664, 10.85], [1.934, 0.124, 11.139], [5.803, 0.124, 11.139], [1.934, 7.185, 11.331], [5.803, 7.185, 11.331], [-0.014, 14.154, 11.604], [3.877, 14.157, 11.623], [-0.03, 12.149, 11.79], [3.932, 12.136, 11.818], [1.944, 2.242, 11.812], [5.773, 2.274, 11.83], [7.72, 1.756, 12.089], [3.864, 1.703, 12.175], [2.007, 4.128, 12.453], [5.743, 4.164, 12.493], [7.744, 10.422, 12.668], [3.902, 10.387, 12.659], [7.742, 8.206, 12.899], [3.876, 8.183, 12.955], [1.954, 10.141, 13.153], [5.82, 10.007, 13.262], [1.925, 7.923, 13.38], [5.832, 7.831, 13.251], [7.638, 14.073, 13.66], [3.925, 14.06, 13.738], [1.942, 1.932, 14.004], [5.742, 2.013, 14.024], [7.715, 1.484, 14.261], [3.865, 1.464, 14.452], [1.847, 6.076, 14.219], [5.85, 6.12, 14.283], [1.858, 4.037, 14.492], [5.743, 4.061, 14.567], [7.766, 11.299, 14.641], [3.92, 11.094, 14.82], [7.688, 3.589, 14.998], [3.778, 3.591, 15.186], [1.908, 10.66, 15.261], [5.939, 10.7, 15.328], [1.761, 8.622, 15.278], [6.236, 8.797, 15.701], [7.78, 13.307, 15.483], [3.877, 13.06, 15.411], [1.961, 12.82, 15.715], [5.879, 12.683, 16.163], [7.756, 0.786, 16.085], [4.195, 0.617, 16.34], [1.929, 6.783, 16.029], [5.702, 6.96, 16.064], [7.802, 6.6, 16.926], [3.81, 7.149, 16.477], [11.889, 11.079, 18.037], [6.911, 12.061, 17.958], [12.606, 13.726, 17.844], [9.716, 12.852, 17.848], [7.63, 14.864, 18.073], [5.208, 16.342, 17.822], [10.405, 15.414, 17.826], [7.66, 17.309, 16.956], [5.783, 18.821, 17.75], [10.77, 18.093, 17.152], [8.565, 19.465, 17.976], [6.341, 21.256, 18.45], [11.3, 20.326, 18.126], [8.775, 22.384, 18.267], [6.42, 23.929, 17.827], [11.549, 23.017, 18.04], [9.172, 10.31, 18.009], [5.858, 10.972, 20.119], [8.628, 11.85, 20.099], [6.369, 13.555, 20.123], [11.354, 12.703, 20.038], [9.138, 14.405, 20.165], [6.697, 16.162, 20.165], [11.775, 15.27, 20.094], [9.377, 16.984, 19.515], [7.165, 18.632, 20.08], [12.133, 17.828, 19.83], [9.918, 19.396, 20.254], [7.842, 21.152, 20.39], [4.916, 20.287, 20.357], [10.478, 21.996, 20.231], [8.016, 23.807, 20.255], [5.362, 22.927, 20.182], [10.825, 10.11, 20.189], [11.978, 11.227, 22.423], [6.972, 12.08, 22.423], [12.434, 13.786, 22.423], [9.703, 12.933, 22.423], [7.427, 14.639, 22.423], [5.151, 16.346, 22.423], [10.158, 15.492, 22.423], [7.882, 17.199, 22.423], [5.606, 18.905, 22.423], [10.613, 18.052, 22.423], [8.337, 19.758, 22.423], [6.062, 21.465, 22.423], [11.068, 20.612, 22.423], [8.792, 22.318, 22.423], [6.517, 24.024, 22.423], [11.523, 23.171, 22.423], [9.248, 10.374, 22.423], [5.91, 10.942, 24.648], [8.641, 11.796, 24.648], [6.365, 13.502, 24.648], [11.371, 12.649, 24.648], [9.096, 14.355, 24.648], [6.82, 16.061, 24.648], [11.826, 15.208, 24.648], [9.551, 16.914, 24.648], [7.275, 18.621, 24.648], [12.282, 17.768, 24.648], [10.006, 19.474, 24.648], [7.73, 21.18, 24.648], [5.0, 20.327, 24.648], [10.461, 22.034, 24.648], [8.185, 23.74, 24.648], [5.455, 22.887, 24.648], [10.916, 10.089, 24.648]]}, "structure_relaxed_by_DFT": {"cell_angstrom": [[7.737, 0.0, 0.0], [0.0, 14.504, 0.0], [0.0, 0.0, 30.148]], "elements": ["N", "N", "Ta", "Ta", "N", "N", "N", "N", "Ta", "Ta", "N", "N", "Ta", "Ta", "N", "N", "N", "N", "Ta", "Ta", "N", "N", "Ta", "Ta", "N", "N", "N", "N", "Ta", "Ta", "N", "N", "N", "N", "Ta", "Ta", "N", "N", "N", "N", "Ta", "Ta", "N", "N", "Ta", "Ta", "N", "N", "N", "N", "Ta", "Ta", "N", "N", "Ta", "Ta", "N", "N", "N", "N", "Ta", "Ta", "N", "N", "N", "N", "Ta", "Ta", "N", "N", "N", "N", "Ta", "Ta", "N", "N", "Ta", "Ta", "N", "N", "N", "N", "Ta", "Ta", "N", "N", "Ta", "Ta", "N", "N", "N", "N", "Ta", "Ta", "N", "N", "Re", "Re", "Re", "Re", "Re", "Re", "Re", "Re", "Re", "Re", "Re", "Re", "Re", "Re", "Re", "Re", "Re", "Re", "Re", "Re", "Re", "Re", "Re", "Re", "Re", "Re", "Re", "Re", "Re", "Re", "Re", "Re", "Re", "Re", "Re", "Re", "Re", "Re", "Re", "Re", "Re", "Re", "Re", "Re", "Re", "Re", "Re", "Re", "Re", "Re", "Re", "Re", "Re", "Re", "Re", "Re", "Re", "Re", "Re", "Re", "Re", "Re", "Re", "Re", "Re", "Re", "Re", "Re"], "positions_angstrom": [[3.867, 0.486, 5.5], [7.736, 0.486, 5.5], [1.933, 0.305, 6.056], [5.802, 0.305, 6.056], [7.736, 6.814, 6.424], [3.868, 6.814, 6.424], [1.934, 9.302, 6.699], [5.802, 9.302, 6.699], [7.737, 8.591, 7.091], [3.868, 8.591, 7.091], [1.933, 13.097, 6.981], [5.802, 13.097, 6.981], [1.934, 11.202, 7.47], [5.802, 11.202, 7.47], [7.736, 3.656, 7.608], [3.868, 3.656, 7.608], [7.737, 10.793, 7.864], [3.868, 10.793, 7.864], [1.933, 3.276, 8.118], [5.802, 3.276, 8.118], [1.933, 1.162, 7.839], [5.802, 1.162, 7.839], [7.736, 5.824, 8.02], [3.868, 5.824, 8.02], [1.934, 5.338, 8.497], [5.802, 5.338, 8.497], [7.737, 7.782, 8.84], [3.868, 7.782, 8.84], [1.934, 14.047, 8.973], [5.802, 14.047, 8.973], [1.934, 11.832, 9.39], [5.802, 11.832, 9.39], [7.737, 13.71, 9.492], [3.868, 13.71, 9.492], [7.737, 11.438, 9.862], [3.868, 11.438, 9.862], [1.933, 3.105, 10.029], [5.802, 3.105, 10.029], [7.737, 5.566, 10.435], [3.868, 5.566, 10.435], [1.934, 5.056, 10.703], [5.803, 5.056, 10.703], [0.0, 9.701, 10.712], [3.869, 9.701, 10.712], [0.0, 7.664, 10.85], [3.869, 7.664, 10.85], [1.934, 0.124, 11.139], [5.803, 0.124, 11.139], [1.934, 7.185, 11.331], [5.803, 7.185, 11.331], [-0.012, 14.148, 11.615], [3.878, 14.152, 11.639], [0.002, 12.146, 11.763], [3.887, 12.136, 11.796], [1.949, 2.234, 11.816], [5.766, 2.278, 11.838], [7.717, 1.74, 12.1], [3.861, 1.704, 12.16], [1.95, 4.129, 12.443], [5.77, 4.16, 12.473], [7.751, 10.418, 12.644], [3.898, 10.373, 12.634], [7.743, 8.204, 12.9], [3.886, 8.181, 12.952], [1.954, 10.104, 13.132], [5.817, 10.076, 13.193], [1.928, 7.885, 13.394], [5.843, 7.874, 13.382], [7.672, 14.01, 13.666], [3.905, 14.066, 13.736], [1.938, 1.908, 13.996], [5.74, 1.973, 14.029], [7.717, 1.429, 14.249], [3.869, 1.444, 14.516], [1.848, 6.044, 14.178], [5.802, 6.067, 14.219], [1.862, 4.024, 14.465], [5.756, 4.057, 14.568], [7.755, 11.22, 14.62], [3.923, 11.059, 14.787], [7.699, 3.542, 15.014], [3.765, 3.589, 15.175], [1.898, 10.614, 15.203], [5.936, 10.608, 15.282], [1.756, 8.583, 15.299], [6.097, 8.634, 15.47], [7.767, 13.264, 15.486], [3.88, 13.007, 15.356], [1.96, 12.724, 15.678], [5.881, 12.586, 16.094], [7.745, 0.744, 16.079], [4.173, 0.551, 16.338], [1.874, 6.725, 16.022], [5.638, 6.818, 16.058], [7.771, 6.603, 16.923], [3.749, 7.063, 16.47], [11.835, 11.019, 18.021], [6.901, 12.003, 18.017], [12.613, 13.635, 17.8], [9.705, 12.844, 17.821], [7.596, 14.829, 18.05], [5.106, 16.285, 17.857], [10.385, 15.318, 17.827], [7.644, 17.288, 16.995], [5.816, 18.735, 17.729], [10.822, 18.011, 17.179], [8.544, 19.462, 17.994], [6.317, 21.214, 18.437], [11.306, 20.224, 18.096], [8.729, 22.405, 18.24], [6.297, 23.859, 17.771], [11.547, 22.927, 18.042], [9.184, 10.263, 17.93], [5.821, 10.923, 20.071], [8.604, 11.82, 20.019], [6.312, 13.539, 20.09], [11.331, 12.675, 19.998], [9.052, 14.386, 20.174], [6.667, 16.133, 20.11], [11.717, 15.244, 20.031], [9.294, 16.926, 19.428], [7.123, 18.575, 20.029], [12.036, 17.807, 19.868], [9.876, 19.336, 20.248], [7.807, 21.103, 20.339], [4.895, 20.244, 20.327], [10.441, 21.937, 20.184], [8.012, 23.78, 20.256], [5.348, 22.878, 20.169], [10.788, 10.064, 20.112], [11.994, 11.18, 22.382], [6.987, 12.034, 22.382], [12.449, 13.74, 22.382], [9.718, 12.887, 22.382], [7.442, 14.593, 22.382], [5.166, 16.299, 22.382], [10.173, 15.446, 22.382], [7.897, 17.152, 22.382], [5.622, 18.859, 22.382], [10.628, 18.006, 22.382], [8.352, 19.712, 22.382], [6.077, 21.418, 22.382], [11.083, 20.565, 22.382], [8.808, 22.271, 22.382], [6.532, 23.978, 22.382], [11.538, 23.125, 22.382], [9.263, 10.327, 22.382], [5.925, 10.896, 24.607], [8.656, 11.749, 24.607], [6.38, 13.456, 24.607], [11.387, 12.602, 24.607], [9.111, 14.309, 24.607], [6.835, 16.015, 24.607], [11.842, 15.162, 24.607], [9.566, 16.868, 24.607], [7.29, 18.574, 24.607], [12.297, 17.721, 24.607], [10.021, 19.428, 24.607], [7.746, 21.134, 24.607], [5.015, 20.281, 24.607], [10.476, 21.987, 24.607], [8.201, 23.693, 24.607], [5.47, 22.84, 24.607], [10.932, 10.043, 24.607]]}, "run_times": ["search of a film's placings with PET-MAD (164 atoms): 237 s on 16 vCPUs (AMD EPYC).", "r²SCAN+rVV10 relaxation of a slab, 5 runs (68 to 164 atoms): 42 to 1,053 s each on 16 vCPUs (AMD EPYC, Intel Xeon).", "r²SCAN+rVV10 levels of a slab (164 atoms): 105 s on 16 vCPUs (AMD EPYC)."]}